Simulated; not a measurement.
{"formula": "ScNi2Al4", "space_group": "Pnma", "property": "relaxed structure and formation energy", "method": {"name": "r²SCAN", "program": "dft", "known_error": "On alloys and other crystals with few anions or none in our tests, it missed measured formation enthalpies by 0.05 eV per atom and volumes by 1.5% on average. Its competing phases and elements may have used any of our builds. Put on one zero, their energies agreed within 0.13 meV per atom in nine of ten, but about one magnetic run in fifty ended in another state."}, "notes": ["A learned potential took the relaxation's first steps, and DFT finished it. No distortion of lower symmetry was looked for, except any that an order of spins or orbitals brings, so the crystal may be unstable against one.", "The hull is built from a list of measured and predicted phases of these elements, in the same method. Most of those were relaxed by a learned potential and then loosely by DFT, which in a few left the potential's cell as it was.", "In our tests the cohesive energies of 22 transition metals missed by 0.4 eV per atom on average, and a compound carries its elements' errors in proportion.", "The states at the Fermi level are averaged over about 0.1 eV.", "A label such as Ni1 counts that element's sites, in the structure's order.", "The formation energy is relative to hcp Sc (ferromagnetic in r²SCAN, unlike the real metal; the moments lower that metal by about 40 meV per Sc atom), ferromagnetic fcc Ni and fcc Al.", "Our list of phases has no other structure of this formula, so none was compared."], "structure": {"cell": {"a": 16.457, "b": 4.019, "c": 6.251}, "sites": [["Sc", "4c", 0.1404, 0.25, 0.0215], ["Ni", "4c", 0.2165, 0.25, 0.5334], ["Ni", "4c", 0.4589, 0.25, 0.7416], ["Al", "4c", 0.0716, 0.25, 0.5017], ["Al", "4c", 0.3039, 0.25, 0.2349], ["Al", "4c", 0.3127, 0.25, 0.8238], ["Al", "4c", 0.4687, 0.25, 0.3481]], "relaxed_in": "r²SCAN", "before_relaxation": {"source": "a calculated one from the Alexandria database", "space_group": "Pnma", "cell": {"a": 16.532, "b": 4.05, "c": 6.305}, "sites": [["Sc", "4c", 0.1406, 0.25, 0.0227], ["Ni", "4c", 0.2155, 0.25, 0.5333], ["Ni", "4c", 0.4583, 0.25, 0.7418], ["Al", "4c", 0.0704, 0.25, 0.5008], ["Al", "4c", 0.3048, 0.25, 0.236], ["Al", "4c", 0.3122, 0.25, 0.8239], ["Al", "4c", 0.468, 0.25, 0.3493]]}}, "values": {"formation_energy_eV_per_atom": -0.589, "energy_above_hull_meV_per_atom": 54, "cohesive_energy_eV_per_atom": 4.55, "band_gap_eV": 0.0, "states_at_fermi_level_per_eV_per_atom": 0.39, "unenhanced_sommerfeld_coefficient_mJ_per_K2_per_mol_of_atoms": 0.92, "density_g_per_cm3": 4.34, "volume_Å3_per_atom": 14.76, "magnetic_order": "none", "dimensions_of_bonding": 3, "is_polar": false, "nearest_neighbours_Å": {"Ni–Al": 2.36, "Sc–Al": 2.84}, "neighbours": {"Sc": "11 Al at 2.84 to 3.44 Å and 7 Ni at 2.93 to 3.44 Å", "Ni1": "7 Al at 2.36 to 2.45 Å and 2 Sc at 3.10 Å", "Ni2": "7 Al at 2.40 to 2.63 Å and 2 Sc at 2.93 Å", "Al1": "4 Ni (1 at 2.39, 1 at 2.45 and 2 at 2.63 Å), 9 Al at 2.76 to 3.22 Å and 2 Sc at 3.21 and 3.44 Å", "Al2": "3 Ni (1 at 2.36 and 2 at 2.40 Å), 4 Al (1 at 2.57, 1 at 2.80 and 2 at 2.83 Å) and 3 Sc (2 at 2.84 and 1 at 3.00 Å)", "Al3": "4 Ni (1 at 2.41, 2 at 2.45 and 1 at 2.46 Å), 5 Al (1 at 2.57, 2 at 2.83 and 2 at 2.98 Å) and 3 Sc (2 at 2.86 and 1 at 3.09 Å)", "Al4": "3 Ni (2 at 2.40 and 1 at 2.47 Å), 6 Al at 2.76 to 3.03 Å and 3 Sc (2 at 2.91 and 1 at 2.94 Å)"}, "shortest_distances_of_other_pairs_Å": {"Ni–Ni": 3.87}, "lowest_mixture_of_other_formulas": [{"formula": "ScNiAl2", "space_group": "Cmcm", "share_of_atoms": 0.457, "formation_energy_eV_per_atom": -0.686, "structure_is_from": "the Materials Project"}, {"formula": "Ni2Al3", "space_group": "P-3m1", "share_of_atoms": 0.429, "formation_energy_eV_per_atom": -0.64, "structure_is_from": "the Materials Project"}, {"formula": "ScAl3", "space_group": "Pm-3m", "share_of_atoms": 0.114, "formation_energy_eV_per_atom": -0.481, "structure_is_from": "the Materials Project"}], "energy_above_that_mixture_meV_per_atom": 54}, "notes_on_the_results": {"notes": ["No lower state came from starting with parallel or opposed spins."]}, "run_times": {"relaxation_and_ground_state": ["The learned potential PET-OMat, first guess at the structure, which DFT may not use (28 atoms): 11 s on 4 vCPUs (AMD EPYC).", "r²SCAN single point (28 atoms, 24 k-points, spin-polarised): 49 s on 4 vCPUs (Intel Xeon).", "r²SCAN single point, 11 runs: from 8 s (28 atoms, 100 k-points, light settings) to 55 s (28 atoms, 100 k-points, spin-polarised, light settings) on 16 vCPUs, summing to 4.7 min.", "r²SCAN relaxation, 2 runs (28 atoms): 13 s (100 k-points, 5 steps) and 84 s (216 k-points, 4 steps) on 16 vCPUs.", "r²SCAN single point with band energies (28 atoms, 120 k-points, bands at 134 k-points): 20 s on 16 vCPUs (AMD EPYC).", "Together these used 1.8 vCPU-hours."]}}